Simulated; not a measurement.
{"formula": "MnPt5Zn6", "space_group": "Cmmm", "property": "Bader charges", "method": {"name": "r²SCAN, with Bader's analysis of the density", "program": "our DFT code", "known_error": "In our tests on over 100 crystals, our DFT code's and VASP's mean charges of an element differed by 0.01 e in the median, and by about 0.3 e at most, in perchlorates, where our DFT code's match a calculation with all the electrons."}, "notes": ["Sites are numbered by element in the order of the structure's list, and are given only where an element's atoms differ by 0.05 e or more.", "A Bader charge is not an oxidation state: in a salt it's usually smaller, and in an alloy it also counts how the atoms share the space.", "Our own script averages the atoms' charges, and gives any maximum of the density on a bond between two like atoms of a non-metal or metalloid to those atoms.", "Electrons between the atoms, as in an electride, count as an atom's unless the density has a maximum there.", "The values leave out spin–orbit coupling.", "The remaining notes are on the crystal's structure and ground state.", "r²SCAN can give a metal moments that are too large, or that the real one lacks, and can choose the wrong order."], "structure": {"cell": {"a": 3.976, "b": 12.054, "c": 7.113}, "sites": [["Mn", "2a", 0, 0, 0], ["Pt", "2d", 0, 0, 0.5], ["Pt", "4i", 0, 0.342, 0], ["Pt", "4j", 0, 0.3328, 0.5], ["Zn", "4l", 0, 0.5, 0.2585], ["Zn", "8n", 0, 0.1701, 0.2511]], "relaxed_in": "r²SCAN", "starting_structure": "a calculated one from the Alexandria database"}, "values": {"mean_charges_e": {"Mn": 0.79, "Pt": -0.81, "Zn": 0.54}, "charges_of_unlike_sites_e": {"Pt1": -0.75, "Pt2": -0.99, "Pt3": -0.66, "Zn1": 0.5, "Zn2": 0.57}, "mean_basin_volumes_Å3": {"Mn": 11.4, "Pt": 18.9, "Zn": 10.8}}, "ground_state": {"method": "r²SCAN", "program": "our DFT code", "energy_above_hull_meV_per_atom": 24, "magnetic_order": "antiferromagnetic"}, "run_times": {"this_property": ["Our DFT code, r²SCAN single point with Bader charges (24 atoms, 270 k-points, spin-polarised): 47 s on 16 vCPUs (AMD EPYC)."]}}